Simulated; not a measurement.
{"formula": "CeRh2Si2", "space_group": "I4/mmm", "property": "optical response and colour of a metal", "method": {"name": "r²SCAN", "program": "dft", "known_error": "In our tests on 21 metals, its reflectance near 633 nm missed the measured one by 4 percentage points in the median, but by 19 to 28 in copper, TiN and AuAl₂, and in an earlier test by 38 in VN."}, "notes": ["The spectrum is that of independent particles, without local fields or spin–orbit coupling. The free electrons' damping isn't calculated, but taken as 0.1 eV. The transitions between bands are smeared by 0.1 eV, and their lifetimes, which would smooth peaks and dips, are left out.", "A reflectance is a flat surface's at normal incidence, and the colour is that of its mirror reflection in daylight. They and ε are means over polarisations. The film is free-standing and has that mean ε, and the sunlight is AM1.5G. The sphere is far smaller than the wavelength, and a value for a range is a mean over photon energy.", "These are the figures of the magnetic order that is given, and can change much with that order. The plasma energy and colour can be far off if the moments are false. Correlation, which makes the electrons of a narrow f band heavier, is left out, so the real plasma energies are probably lower. r²SCAN misplaces the f levels of Ce, so the transitions from or to them are unreliable.", "The lowest plasmon is taken as the first energy at which ε₁ rises through zero with an ε₂ under 2, or under 5 if that zero is sharp. The strongest peak of energy loss can lie far higher. Over 8 eV ε₁ often grazes zero, so the plasmon can be many eV wide, and another zero could have counted. Its energy hasn't been tested against measurement.", "The remaining notes are on the crystal's structure and ground state.", "r²SCAN leaves the 4f electron of trivalent Ce at the Fermi level, which can make an insulator a metal. A partly filled 4f shell has several states in r²SCAN, and a calculation can end in one that is up to 0.1 eV per atom above the lowest.", "r²SCAN can give a metal moments that are too large, or that the real one lacks, and can choose the wrong order."], "caution": "The crystal's structure or ground state is in some doubt; see the notes after the results.", "structure": {"cell": {"a": 4.091, "c": 10.087}, "sites": [["Ce", "2a", 0, 0, 0], ["Rh", "4d", 0, 0.5, 0.25], ["Si", "4e", 0, 0, 0.3758]], "relaxed_in": "r²SCAN", "starting_structure": "a calculated one from the Materials Project"}, "values": {"unscreened_plasma_energy_of_free_electrons_eV": 2.3, "least_unscreened_plasma_energy_over_polarisations_eV": 2.17, "polarisation_of_plasmon_and_onset": "along c", "lowest_plasmon_eV": 15.28, "interband_onset_eV": null, "reflectance_percent": {"450 nm": 45, "550 nm": 52, "633 nm": 56, "650 nm": 57}, "permittivity_at_633_nm": {"ε1": -2.9, "ε2": 19}, "interband_ε2": {"0.5 eV": 55, "0.75 eV": 46, "1 eV": 35, "1.25 eV": 40, "1.5 eV": 31, "2 eV": 18, "3 eV": 12, "5 eV": 7.8}, "plasmonic_quality_−ε1/ε2_at_633_nm": 0.16, "colour_CIELAB": {"L*": 77, "a*": 3, "b*": 7, "C*": 8}, "sunlight_absorbed_by_an_opaque_piece_percent": 43, "daylight_through_a_10_nm_film_percent": 30, "width_of_hyperbolic_range_eV": 0.0, "absorption_of_a_small_sphere_in_water_um2_per_um3": {"400 to 700 nm": 19, "700 to 1350 nm": 4.2}, "mean_interband_ε2_from_800_to_2500_nm": 41}, "ground_state": {"method": "r²SCAN", "program": "dft", "energy_above_hull_meV_per_atom": 0, "magnetic_order": "antiferromagnetic"}, "notes_on_the_results": {"notes": ["The free electrons' plasma energy is 2.30 eV (2.2 across c and 2.5 along c). The plasmon is given for light polarised along c, where the crystal conducts best. That polarisation's ε₁ first rises through zero at 0.76 eV, but with an ε₂ of 47 that is too damped to count as a plasmon. The lowest zero that is sharp, or has little loss, is the plasmon at 15.28 eV.", "Up to 8 eV, the mean ε₂ of the transitions between bands has a local peak of 8.8 at 7.2 eV. For light polarised along c, the ε₂ of the transitions between bands is already over 1 at 0.3 eV, the lowest energy that is looked at, so no onset is given. A clear window, in which it stays under 1 just above the plasmon, is looked for only where the plasmon lies under 5 eV.", "The absorption of a small sphere of it in water has no strong, clear peak between 0.5 and 5 eV, but rises to 49 μm² per μm³ by 5 eV. The sphere's plasmon needs ε₁ near −3.5 and a small ε₂.", "From 2.32 eV to 3.38 eV, ε₁ is negative for one polarisation and positive for another, and that is the widest of several such stretches. But to count as hyperbolic it has to be larger in size than ε₂ in both, and no such range is 0.05 eV wide. Within that stretch it comes nearest at 2.48 eV, where ε is 2.4 + 14i across c and −2.7 + 9.8i along c.", "The remaining notes are on the crystal's structure and ground state.", "Learned potentials relaxed some other structures of this formula and put them higher, and DFT didn't calculate them, so one may still be lower."]}, "run_times": {"this_property": ["r²SCAN single point with independent-particle optics (10 atoms, 576 k-points, 95 empty bands, spin-polarised): 8.2 min on 16 vCPUs (AMD EPYC)."]}}